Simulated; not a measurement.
{"formula": "La3Mo2O10", "space_group": "P1", "property": "piezoelectric response", "method": {"name": "r²SCAN+U (U = 2.7 eV on Mo), from the Berry phases and stresses of strained cells, the Born charges and the vibrations at Γ, at 0 K, with those charges from Berry phases, and with the electronic permittivity in HSE06, in its magnetic order", "program": "dft", "known_error": "In our tests of r²SCAN on three crystals like wurtzite, d₃₃ was 2 to 20% from the measured one, and a soft crystal's coefficients, or those whose electrons' and atoms' parts largely cancel, can be much further off; none of those tests was on a magnet."}, "notes": ["Perturbation theory here doesn't take r²SCAN with spin, so the electronic permittivity, on which k² and g rest in part, is HSE06's. In our tests HSE06's electronic permittivity was 5% below the measured one in MnO, and 7 to 25% below PBEsol+U's in four oxides.", "The coefficients are the independent ones of one domain, in Voigt's notation, with x along a and y in the plane of a and b. e is for a held strain, and d for a free crystal. Both change sign in the inverted crystal.", "The remaining notes are on the crystal's structure and ground state.", "The gap in r²SCAN+U may be too narrow, but a U on Mo or W can also open a gap in a crystal that is really a metal.", "r²SCAN+U can choose the wrong magnetic order, or give one to a crystal that really has none.", "A U can give moments to a compound with one d electron that really has none, as it does the metal SrVO₃, and VO₂, whose ions really pair."], "caution": "The crystal's structure or ground state is in some doubt; see the notes after the results.", "values": {"largest_longitudinal_e_C_per_m2": 1.08, "largest_longitudinal_d_pC_per_N": 8.7, "largest_shear_d_pC_per_N": 14.7, "size_of_hydrostatic_d_pC_per_N": 5.6, "largest_longitudinal_g_mV_m_per_N": 31.5, "largest_thickness_coupling_k2_percent": 2.8, "largest_shear_thickness_coupling_k2_percent": 3.4, "largest_clamped_film_e31f_C_per_m2": 0.96, "largest_harvesting_figure_GPa": 3.7, "e_C_per_m2": {"e11": 0.01, "e12": 0.01, "e13": 0.13, "e14": 0.16, "e15": -0.24, "e16": 0.39, "e21": 0.28, "e22": 0.76, "e23": 0.2, "e24": -0.02, "e25": 0.01, "e26": 0.46, "e31": -0.42, "e32": -0.16, "e33": 0.04, "e34": 0.25, "e35": -0.32, "e36": 0.27}, "d_pC_per_N": {"d11": -0.3, "d12": 0.0, "d13": 1.6, "d14": 4.8, "d15": -4.1, "d16": 8.0, "d21": -0.3, "d22": 5.1, "d23": 0.5, "d24": -0.9, "d25": -0.1, "d26": 9.8, "d31": -2.8, "d32": -0.4, "d33": 2.1, "d34": 7.0, "d35": -5.3, "d36": 5.7}}, "structure": {"cell": {"a": 5.535, "b": 6.473, "c": 7.043, "alpha": 83.47, "beta": 67.57, "gamma": 67.51}, "sites": [["La", "1a", 0, 0, 0], ["La", "1a", 0.241, 0.4242, 0.2129], ["La", "1a", 0.6198, 0.2162, 0.5927], ["Mo", "1a", 0.439, 0.853, 0.3789], ["Mo", "1a", 0.8017, 0.568, 0.8275], ["O", "1a", 0.106, 0.378, 0.8888], ["O", "1a", 0.1173, 0.0573, 0.3198], ["O", "1a", 0.3616, 0.951, 0.6387], ["O", "1a", 0.3872, 0.5741, 0.4346], ["O", "1a", 0.4366, 0.7033, 0.011], ["O", "1a", 0.5784, 0.1289, 0.2955], ["O", "1a", 0.6661, 0.2959, 0.901], ["O", "1a", 0.8083, 0.7141, 0.1943], ["O", "1a", 0.8521, 0.4982, 0.5742], ["O", "1a", 0.8555, 0.8284, 0.7761]], "relaxed_in": "r²SCAN+U (U = 2.7 eV on Mo)", "starting_structure": "a calculated one from the Alexandria database"}, "ground_state": {"method": "r²SCAN+U", "program": "dft", "energy_above_hull_meV_per_atom": 47, "magnetic_order": "ferromagnetic", "kind_of_order_is_decided_in_this_method": false}, "notes_on_the_results": {"notes": ["Elastic constants, with the atoms free and no field: C₁₁ = 190, C₁₂ = 78.5, C₁₃ = 67.4, C₂₂ = 177, C₂₃ = 50.9, C₃₃ = 146, C₄₄ = 41.1, C₅₅ = 50.9 and C₆₆ = 54.9 GPa, among others.", "The longitudinal e is largest in size along (x, y, z) = (0.51, 0.86, 0.00), at +1.08 C/m². Of that, +0.10 comes from the electrons with the atoms held, and +0.98 from the atoms' shifts.", "A plate's most nearly longitudinal thickness vibration has a coupling k² of up to 2.8%, with the plate's normal along (x, y, z) = (0.50, 0.85, −0.15). Along it, the static permittivity with the cell held is 28.5, and the stiffness against stretching is 156 GPa. A shear thickness vibration's k² is up to 3.4%, with the normal along (x, y, z) = (0.55, 0.13, 0.82). Its motion is along (x, y, z) = (−0.35, 0.87, 0.35), with an e of 0.57 C/m² in size and a stiffness at zero field of 39.8 GPa. The static permittivity along that normal is 26.5.", "In a film that its substrate holds in the plane, the transverse coefficient e₃₁,f, which is the charge on its faces for a stretch in the plane, is up to 0.96 C/m² in size, with the film's normal along (x, y, z) = (0.31, 0.60, 0.73). With that normal, e₃₁,f is −0.96 C/m² for a stretch along (x, y, z) = (0.74, −0.64, 0.20), against +0.37 for one across that. Of the −0.96, +0.07 comes from the electrons with the atoms held, and −1.03 from the atoms' shifts, to which the vibration at 94 cm⁻¹ (66% La, 21% Mo and 12% O, by kinetic energy) gives −0.68. The harvesting figure e₃₁,f²/ε is up to 3.7 GPa, with the normal along (x, y, z) = (0.17, 0.49, 0.85), where e₃₁,f is 0.94 C/m² in size and the film's relative permittivity is 27.0.", "In size, the largest longitudinal d is 8.7 pC/N, along (x, y, z) = (0.52, 0.85, 0.11). The largest voltage coefficient g of a plate with electrodes on its faces, which is d over the free crystal's permittivity, both along its normal, is 31.5 mV m/N, along (x, y, z) = (0.54, 0.84, 0.00). The largest shear coefficient of any cut is 14.7 pC/N in size, with the field along (x, y, z) = (0.69, 0.20, 0.70), and the shear in a plane that contains the field. The hydrostatic coefficient, which is the polarisation that an equal pressure on all sides gives, is 5.6 pC/N in size.", "For comparison, the crystal was relaxed again and calculated wholly in PBEsol, with a U of 4.38 eV on Mo. Its volume there is 3.5% smaller. Its gap on the k-mesh is then 1.13 eV. That gives a largest longitudinal e of 1.15 C/m² and d of 31.3 pC/N, though a small error in the forces would change that d by more than a quarter. That relaxation, and any run in PBEsol with phonons or Berry phases, count in this record's times, but not in its values.", "The remaining notes are on the crystal's structure and ground state.", "Learned potentials relaxed some other structures of this formula and put them higher, and DFT didn't calculate them, so one may still be lower.", "The magnetic order is undecided, since the lowest states are too close to rank with confidence.", "The gap depends on the order: in r²SCAN+U and on the same k-points, another state, with opposed spins and no net moment, has a gap that is 0.07 eV wider."]}, "run_times": {"this_property": ["r²SCAN+U finite-difference Γ-point phonons with their ground state (15 atoms, 120 k-points, spin-polarised): 48 min on 16 vCPUs (AMD EPYC).", "r²SCAN+U single point with Berry-phase polarisation, 104 runs (15 atoms, spin-polarised): from 98 s (150 k-points) to 5.3 min (252 k-points) on 16 vCPUs, summing to 4.8 h.", "HSE06 single point (15 atoms, 48 k-points, spin-polarised): 6.4 min on 16 vCPUs (AMD EPYC).", "HSE06 DFPT permittivity and Born charges with their ground state (15 atoms, 48 k-points, 144-point k-mesh for the field's response in a reduced basis, 12-point k-mesh for the exact exchange in that response, spin-polarised): 70 min on 32 vCPUs (AMD EPYC).", "PBEsol+U single point, 4 runs (15 atoms, spin-polarised): from 18 s (36 k-points, light settings) to 32 s (48 k-points) on 4 vCPUs (AMD EPYC), summing to 1.7 min.", "PBEsol+U single point (15 atoms, 210 k-points, spin-polarised): 34 s on 16 vCPUs (AMD EPYC).", "PBEsol+U search for the lowest filling of the orbitals, 2 runs (15 atoms, 12 k-points, spin-polarised, light settings): 13 to 84 s each on 4 vCPUs (AMD EPYC).", "PBEsol+U relaxation (15 atoms, 48 k-points, spin-polarised, 12 steps): 43 s on 16 vCPUs (AMD EPYC).", "PBEsol+U single point with band energies, 3 runs (15 atoms, 210 k-points, spin-polarised): from 31 s (bands at 15 k-points) to 50 s (bands at 192 k-points) on 16 vCPUs (AMD EPYC), summing to 2.1 min.", "PBEsol+U DFPT Γ-point phonons, permittivity and Born charges with their ground state (15 atoms, 120 k-points, 288-point k-mesh for the field's response in a reduced basis, spin-polarised): 65 min on 16 vCPUs (AMD EPYC).", "PBEsol+U single point with Berry-phase polarisation, 13 runs (15 atoms, 180 k-points, spin-polarised): 85 s to 1.8 min each on 16 vCPUs, summing to 22 min.", "Together these used 152 vCPU-hours."]}}